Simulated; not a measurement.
{"formula": "ZnWO4", "space_group": "P2/c", "property": "the electronic and static permittivities, Born charges and optical vibrations at Γ", "method": {"name": "the dielectric response, starting from the crystal as relaxed in RPBE", "program": "our DFT code", "run_in": "RPBE", "as_run": ["Our DFT code calculated the response to a field and the vibrations at Γ by perturbation theory in RPBE, for the relaxed crystal."], "by_quantity": ["birefringence: RPBE, of the electrons alone, at long wavelengths; in size", "refractive index: RPBE, of the electrons alone, at long wavelengths"], "in_general": "Perturbation theory gives the electronic permittivity and, except in most magnets, the Born charges. Where it can't take the ground state's functional, another stands in. Harmonic vibrations give the ions' part. Against measurements, r²SCAN's electronic permittivity was typically 5% off (HSE06's 2%), at worst 31% high or 66% low, and the top frequency 3%. Across 120 crystals, r²SCAN's static permittivity was typically 4% off below 20, and 21% above. Our DFT code gives the electrons' response and force constants. A repeat uses VASP. Our own scripts take slopes where runs give only forces or Berry phases, impose symmetry and sum rules, find the modes, and apply Gonze and Lee's formulas."}, "notes": ["Our DFT code calculated the response to a field and the vibrations at Γ by perturbation theory in RPBE, for the relaxed crystal."], "structure": {"cell": {"a": 4.92, "b": 7.512, "c": 4.86, "beta": 95.91}, "sites": [["Zn", "2e", 0, 0.2988, 0.25], ["W", "2f", 0.5, 0.653, 0.25], ["O", "4g", 0.2629, 0.2017, 0.5572], ["O", "4g", 0.2821, 0.421, 0.0351]], "relaxed_in": "RPBE", "starting_structure": "a measured one from the Crystallography Open Database"}, "values": {"electronic_permittivity": 3.72, "static_permittivity": 11.2, "refractive_index": 1.928, "birefringence": 0.489, "lowest_optical_vibration_at_Γ_in_cm⁻¹": 43, "highest_vibration_at_Γ_without_the_longitudinal_shift_in_cm⁻¹": 868, "highest_vibration_at_Γ_with_the_longitudinal_shift_in_cm⁻¹": 878}, "notes_on_the_results": {"notes": ["Electronic permittivity ε∞, with the ions held: 2.67 along b, and from 3.96 to 4.51 in the plane of a and c, with a mean of 3.72. Well below the gap and above the vibrations, the mean gives a refractive index of 1.928, and the birefringence is 0.489. Light that passes straight through the layers has indices of 1.990 and 2.124, which differ by 0.134.", "Born charges in e, as means over directions: Zn +2.46 (principal values +1.15, +2.81 and +3.41), W +4.93 (principal values +3.15, +4.71 and +6.93), O1 −1.65 (principal values −3.28, −0.95 and −0.74), O2 −2.04 (principal values −3.72, −1.72 and −0.68).", "Static permittivity, with the ions free and the cell held: 3.85 along b, and from 11.3 to 18.5 in the plane of a and c, with a mean of 11.2. For a field straight across the layers it is 3.85. Of the 7.48 that the ions add to the mean, 2.45 comes from the vibration at 210 cm⁻¹ (kinetic energy 79% O and 18% W), 1.83 from that at 171 cm⁻¹ (67% Zn and 27% O) and 0.96 from that at 549 cm⁻¹ (90% O and 10% W). The lowest vibration that adds 0.1 or more is at 99 cm⁻¹ (76% Zn and 20% W), and adds 0.15. The polar vibrations' mean frequency, weighted by what each adds and taken over inverse squares, is 196 cm⁻¹.", "Optical vibrations at Γ, without the longitudinal shift, run from 43 to 868 cm⁻¹, and number 33. The lowest one's kinetic energy is 66% W, 23% Zn and 11% O, and the highest one's 96% O. With the field that a long polar wave brings, the highest frequency in any direction is 878 cm⁻¹, and that vibration's kinetic energy is 89% O and 11% W."]}, "run_times": {"this_calculation": ["Our DFT code, RPBE DFPT Γ-point phonons, permittivity and Born charges with their ground state (12 atoms, 60 k-points, 96-point k-mesh for the field's response in a reduced basis): 4.0 min on 16 vCPUs (Intel Xeon)."]}}